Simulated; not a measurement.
{"formula": "Na3BiPu2S6", "space_group": "C2/m", "property": "effective masses", "method": {"name": "r²SCAN without spin–orbit coupling or phonons, as the bare bands' conductivity masses, averaged over each edge's carriers at 300 K", "program": "The DFT code and BoltzTraP2 26.3.1"}, "notes": ["A carrier's mass is the harmonic mean over directions.", "The distance to the next band is the least at one k-point, among the states within 0.1 eV of the edge.", "The masses are averaged over magnetic domains.", "The moments are held in their order, which a real crystal may have lost at 300 K. Another order, even of nearly the same energy, can halve or double a heavy mass.", "Values are capped at 50 mₑ. A heavier mass is only rough, and the interpolation's noise can make it far too light.", "The magnetic cell is 4 times as large as the crystal's primitive cell. That folds the bands, so the next band can be the same one, brought from another wavevector.", "In reality an actinide's 5f bands are much changed by spin–orbit coupling and by correlation, which are left out, so the figures for any edge that is made of them are only a rough guide.", "The remaining notes are on the crystal's structure and ground state.", "A partly filled 5f shell has several states in r²SCAN, and a calculation can end in one that is up to 0.1 eV per atom above the lowest, with another gap and another ranking of the magnetic orders.", "r²SCAN puts the filled 5f levels of plutonium too high and the empty ones too low, so the real gap may be much wider than r²SCAN's.", "With spin–orbit coupling a gap in r²SCAN is usually too narrow, so it needn't be nearer the real one than the gap without.", "r²SCAN can choose the wrong magnetic order, or give one to a crystal that really has none."], "caution": "Some of these results are doubtful; see the notes after them.", "values": {"electron_mass_mₑ": 20, "electron_masses_by_direction_mₑ": {"along a": 9.4, "along b": 22, "normal to the ab plane": "over 50"}, "electron_density_of_states_mass_mₑ": 11, "effective_density_of_conduction_states_at_300_K_per_cm3": 8.9e+20, "distance_to_the_next_conduction_band_of_its_spin_eV": 0.0, "hole_mass_mₑ": "over 50", "hole_masses_by_direction_mₑ": {"along a": "over 50", "along b": "over 50", "normal to the ab plane": "over 50"}, "hole_density_of_states_mass_mₑ": 21, "effective_density_of_valence_states_at_300_K_per_cm3": 2.5e+21, "distance_to_the_next_valence_band_of_its_spin_eV": 0.0}, "structure": {"cell": {"a": 7.075, "b": 12.252, "c": 7.029, "beta": 109.6}, "sites": [["Na", "2a", 0, 0, 0], ["Na", "4g", 0, 0.3364, 0], ["Bi", "2d", 0, 0.5, 0.5], ["Pu", "4h", 0, 0.167, 0.5], ["S", "4i", 0.2421, 0, 0.7332], ["S", "8j", 0.2455, 0.3322, 0.7337]], "relaxed_in": "r²SCAN", "starting_structure": "a calculated one from the Alexandria database"}, "ground_state": {"method": "r²SCAN", "program": "dft", "energy_above_hull_meV_per_atom": 0, "magnetic_order": "antiferromagnetic"}, "notes_on_the_results": {"notes": ["Electrons: 9.42 mₑ along a, 22.3 along b and over 440 normal to the ab plane, with a harmonic mean of 19.6. Their density-of-states mass, with all bands and valleys, is 10.8 mₑ. At the edge's own wavevector, the next band of its spin lies 0.10 eV higher. Among the states within 0.1 eV of the edge, that vertical distance falls to zero.", "Holes: 73 mₑ along a, 210 along b and 4700 normal to the ab plane, with a harmonic mean of 160. Their density-of-states mass, with all bands and valleys, is 21.3 mₑ. At the edge's own wavevector, the next band of its spin lies 0.03 eV lower. Among the states within 0.1 eV of the edge, that vertical distance falls to zero.", "HSE06 puts a band edge in another valley, so the masses may differ from these.", "The gap of these bands, 0.85 eV, is well under HSE06's, 2.83, so their edges may be other states than the real ones, or have other shapes.", "A check of the slopes at some points suggests that the interpolation makes the holes about 8% too heavy.", "The remaining notes are on the crystal's structure and ground state.", "The ground state's moments on plutonium are the spins alone, without the orbital moments that spin–orbit coupling brings. The real moments on plutonium, and their order, may be quite different, or they may vanish.", "In its magnetic order, a distortion shifts atoms by up to 0.02 Å, which is averaged out in the structure that is given.", "The ground state's band edges weren't searched for again with spin–orbit coupling, so its gap with that may be too wide."], "on_the_method": {"known_error": "We have no test on magnets or on bands as narrow as its electrons' and holes', whose masses depend strongly on the functional, and whose real carriers often hop as small polarons."}}, "run_times": {"this_property": ["r²SCAN single point with band energies, 8 runs (48 atoms, 48 k-points, spin-polarised): from 11 min (bands at 133 k-points) to 40 min (bands at 160 k-points) on 32 vCPUs, summing to 3.6 h.", "BoltzTraP2, band interpolation and Boltzmann transport (48 atoms, 40 bands, 289 irreducible k-points): 6 s on 4 vCPUs (AMD EPYC).", "Together these used 114 vCPU-hours."]}}